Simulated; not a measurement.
{"formula": "Mg2ZnN2", "space_group": "I4/mmm", "property": "refractive index and optical absorption", "method": {"name": "r²SCAN by independent particles, moved to HSE06's gap, without excitons, local fields, phonons or spin–orbit coupling", "program": "dft", "known_error": "In our tests on 54 crystals with direct gaps over 1.2 eV, it missed the refractive index measured below the gap by 3% on average, while Abbe numbers were about a quarter too high, and absorption near the edge was often only half the measured."}, "notes": ["The onsets share the error of HSE06's gap. In our tests on 150 semiconductors to which it gave 1 to 4 eV, HSE06 missed the measured gap by 0.3 eV on average, and was up to about 1 eV too narrow in ionic ones.", "Coordinates of k are in the reciprocal axes of the conventional cell."], "caution": "Some of these results are doubtful; see the notes after them.", "structure": {"cell": {"a": 3.128, "c": 12.133}, "sites": [["Mg", "4e", 0, 0, 0.3277], ["Zn", "2a", 0, 0, 0], ["N", "4e", 0, 0, 0.1504]], "relaxed_in": "r²SCAN", "starting_structure": "a calculated one, made by putting other elements into a structure from the Materials Project or the Crystallography Open Database and relaxing it with the learned potential PET-OMat"}, "values": {"refractive_index_at_long_wavelengths": 2.42, "electronic_permittivity": 5.86, "refractive_index_at_589_nm": 2.68, "refractive_index_at_589_nm_by_polarisation": {"across c": 2.55, "along c": 2.92}, "birefringence_at_long_wavelengths": 0.391, "birefringence_at_589_nm": 0.378, "abbe_number": null, "onset_of_direct_absorption_at_1_per_μm_eV": 1.8, "onset_above_band_gap_eV": 0.47, "onset_of_direct_absorption_at_10_per_μm_eV": 3.0, "direct_absorption_at_589_nm_per_μm": 2.1, "efficiency_of_an_ideal_solar_cell_0.5_μm_thick_by_direct_absorption_percent": 18.9}, "ground_state": {"method": "r²SCAN", "program": "dft", "energy_above_hull_meV_per_atom": 14, "magnetic_order": "none"}, "notes_on_the_results": {"notes": ["Every transition is moved up by 0.60 eV, which makes the least direct gap 1.44 eV, as in HSE06. The band gap in HSE06 is 1.33 eV, and without phonons nothing is absorbed between the two.", "The transition across r²SCAN's least direct gap, at a point near k = (0.44, 0, 1), is forbidden or nearly so: its Kane energy 2|p|²/m is under 0.01 eV. The first transition at that point whose mean Kane energy is 1 eV or more lies 2.17 eV higher.", "Direct absorption that is under 1 per μm, but can still matter in a thick piece, begins at the least direct gap of 1.44 eV.", "Some polarisation reaches 1 per μm at 1.77 eV, and at 2.18 eV all of them do, a spread of 0.41 eV. By axis, it is first reached at 1.77 eV across c and 2.18 eV along c.", "Up to 8 eV, the mean ε₂, smoothed, has peaks of 8.0 at 4.7 eV and 5.9 at 7.0 eV.", "Light of 589 nm lies above the direct gap, so the index there is the real part of a complex one, which we haven't tested and which can change fast with the wavelength. The mean index rises by 0.1252 from 656 to 486 nm, for an Abbe number of 13.4, which doesn't count, since the crystal absorbs at or near those wavelengths.", "Sunlight (AM1.5G) offers 35.2 mA/cm² above the band gap of 1.33 eV, of which a film 500 nm thick on a mirror, with no reflection at its front, absorbs 20.0. With only the radiative loss of a perfect absorber with that gap, a film's efficiency would be 18.9%.", "The remaining notes are on the crystal's structure and ground state.", "At its size, the gap in r²SCAN is typically 20 to 40% too narrow, by our tests, and can be under half the real one."]}, "run_times": {"this_property": ["HSE06 single point with band energies (5 atoms, 243 k-points, bands at 2 k-points): 17 s on 16 vCPUs (Intel Xeon).", "r²SCAN single point with independent-particle optics, 2 runs (5 atoms, 512 k-points): 7 s (1 k-point for the optics, 8 empty bands) and 39 s (15 empty bands) on 4 vCPUs (Intel Xeon).", "Together these used 7.6 vCPU-minutes."]}}